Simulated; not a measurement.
{"material": "amorphous Si₈₁Zr₁₉ oxide", "nominal_atomic_percent": {"O": 66.67, "Si": 27.0, "Zr": 6.33}, "how_its_cells_were_made": "The learned potential PET-MAD-S 1.6 cooled 6 melts of about 100 atoms (starting temperature 4100 to 4500 K) at 90 to 99 K/ps, with its pressure corrected to DFT's, to 45% of their starting temperature, and then to 300 K in a few ps. VASP, in r²SCAN+rVV10 without spin, then relaxed each glass's atoms and volume at 0 K. Springs kept the hot anions from pairing. So fast a quench leaves more disorder than a real glass has, and the composition may really crystallise or unmix.", "cells": 6, "density": {"method": "The volume that VASP's r²SCAN+rVV10 gave after the learned potential's quench.", "known_error": "It was 4% from the measured density (root mean square) in 45 oxide glasses and dense films.", "g_per_cm3": 2.75}, "thermal_conductivity": {"method": "Calculated by the harmonic theory of Allen and Feldman, in r²SCAN+rVV10 without spin, by our plane-wave PAW DFT code. That relaxed each cell's atoms again at its volume, to 0.003 eV/Å, and found its force constants by perturbation theory, at 500 eV and Γ. They were interpolated to 4×4×4 wavevectors, with the long-ranged forces of the Born charges. A mode's diffusivity sums its couplings to the others by the heat flux, and we gave that sum's delta function a Gaussian's standard deviation of 1.4 to 1.5 meV, which is four spacings of the lower half of the modes. The modes have Bose–Einstein statistics, and the structure is frozen at every temperature. Anharmonicity, the long free paths of sound waves, any electrons' heat and a film's interfaces are left out.", "known_error": "It usually reads low, and it failed its check on films. For about 55 bulk oxide glasses at room temperature, it gave a median 0.8 of the measured value, and 0.65 to 1.1 for eight in ten. About a quarter of those were measured as diffusivities, which we multiplied by our own heat capacities. For 19 oxide and nitride films the median was 0.8 too, but that range was 0.5 to 1.6, and it predicted the changes between one laboratory's films no better than assuming none. In–Zn and In–Ga–Zn oxides read 0.45 to 0.75, and no oxide of Hf or Zr could be checked. Other temperatures are nearly unchecked, and the cold values can be much lower still, as Si₃N₄'s was at 100 K.", "numerical_tests": "In tests on three to fourteen oxide cells each, other k-points, a higher cutoff or HSE06 moved the value at 300 K by under 2%. Twice the atoms moved Al₂O₃'s by 2%, and SiO₂'s by −1 ± 8%. VASP's force constants, with our own sum, agreed within 3% in two cells.", "cautions": ["Some of these results are doubtful; see the notes after them."], "at_300_k_w_per_m_k": 0.802, "its_standard_error_over_the_cells": 0.02, "by_cell_at_300_k_w_per_m_k": {"1": 0.81, "2": 0.74, "3": 0.795, "4": 0.789, "5": 0.809, "6": 0.868}, "thermal_diffusivity_at_300_k_mm2_per_s": 0.454, "by_temperature_w_per_m_k": {"100 K": 0.429, "150 K": 0.575, "200 K": 0.675, "250 K": 0.747, "300 K": 0.802, "400 K": 0.878, "500 K": 0.927, "600 K": 0.96}, "notes_on_the_results": {"cautions": ["In cell 5, some interpolated modes away from Γ are imaginary, and are left out."]}}, "minimum_thermal_conductivity": {"method": "Cahill and Pohl's formula, for comparison, with the speeds of sound from Voigt's averages of VASP's r²SCAN+rVV10 elastic constants. For those a learned potential proposed how the ions follow a strain.", "known_error": "For about 75 oxides and nitrides, the value at 300 K was a median 1.0 times the measured one, and 0.7 to 1.6 for eight in ten. Such cells' Young's moduli average about a fifth under the measured ones, so the speeds are probably a tenth low.", "longitudinal_and_transverse_speeds_km_per_s": [5.24, 2.99], "at_300_k_w_per_m_k": 0.94, "at_high_temperature_w_per_m_k": 1.0}, "thermodynamics": {"method": "Our harmonic sums over the same r²SCAN+rVV10 modes of our DFT code, at constant volume.", "known_error": "They weren't checked against measurements. They leave out anharmonicity, expansion, the glass transition and the configurational entropy.", "heat_capacity_j_per_g_k": {"100 K": 0.244, "150 K": 0.373, "200 K": 0.481, "250 K": 0.57, "300 K": 0.644, "400 K": 0.756, "500 K": 0.831, "600 K": 0.882}, "vibrational_entropy_at_300_k_j_per_k_and_mole_of_atoms": 15.4, "zero_point_energy_mev_per_atom": 97.5}, "vibrations": {"method": "Our sums over the same harmonic r²SCAN+rVV10 modes and Allen–Feldman diffusivities of our DFT code, with the cells pooled. A participation ratio is 1 where all atoms share a mode's energy equally.", "known_error": "They weren't checked against measurements. In four cells of various glasses, VASP's wavenumbers agreed within about 5 cm⁻¹ (root mean square). So small a cell describes the lowest band poorly, and overstates a localised mode's participation ratio.", "columns": ["per cent of the modes", "their mean diffusivity in mm²/s", "per cent of the conductivity at 300 K", "their mean participation ratio at Γ", "per cent of the infrared intensity at Γ, by the Born charges of every cell"], "by_wavenumber_per_cm": {"0 to 100": [7.3, 0.841, 21.5, 0.4, 0.2], "100 to 200": [12.8, 0.679, 29.7, 0.47, 0.7], "200 to 300": [12.4, 0.477, 18.7, 0.44, 1.8], "300 to 400": [12.9, 0.345, 12.7, 0.44, 5.4], "400 to 500": [11.6, 0.279, 8.0, 0.42, 10.3], "500 to 600": [6.6, 0.218, 3.0, 0.33, 4.3], "600 to 700": [5.0, 0.189, 1.6, 0.28, 5.3], "700 to 800": [6.0, 0.24, 1.9, 0.26, 4.4], "800 to 900": [5.1, 0.128, 0.7, 0.17, 7.0], "900 to 1000": [5.3, 0.133, 0.5, 0.14, 24.6], "1000 to 1100": [7.6, 0.205, 0.9, 0.21, 24.5], "1100 to 1200": [6.1, 0.273, 0.7, 0.19, 9.9], "1200 to 1300": [1.3, 0.184, 0.1, 0.08, 1.7]}}, "dielectric_response": {"method": "Perturbation theory in r²SCAN+rVV10 by our DFT code, on a shifted 2×2×2 mesh, with the ions' part from the harmonic modes at Γ. One soft mode can dominate that part in a cell, so these are medians over every cell.", "known_error": "These weren't themselves checked against measurements. In 356 oxide cells both constants were a median 2% above those of a method in VASP, whose static constant erred by about 25% against measured oxides. That one was 1.6 to 1.8 times too high for five of nine films with much La or Zr, and only 0.4 to 0.6 of the four highest measured constants, those of Nb₂O₅, SrTa₂O₆, LaLuO₃ and a bismuth borate.", "electronic_dielectric_constant": 2.48, "static_dielectric_constant": 5.45, "mean_born_charges_e": {"O": -1.76, "Si": 3.36, "Zr": 4.23}}, "run_times": ["r²SCAN+rVV10 relaxation, perturbation theory with a field and Allen–Feldman sums in our DFT code, 6 runs (99 to 102 atoms): 467 to 619 s each on 16 vCPUs (AMD EPYC)."]}